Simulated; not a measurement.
{"layers_of": "iPr-dad", "formula": "C8H16N2", "series": "Only the coverage changes.", "abbreviations": {"iPr-dad": "1,4-diisopropyl-1,4-diazabutadiene, C8H16N2"}, "face": "Co(0001)", "about": "Part of a network of reactions for the thermal atomic layer deposition of Co on itself. The slab was cut from the crystal at rev-vdW-DF2's lattice (a = 2.478, c = 4.003 Å), and is 6.0 Å thick, with its lowest 50% of atoms held. It's a magnet in rev-vdW-DF2, with up to 1.7 μB on an atom, and the learned potentials that proposed its structures take no spin. In rev-vdW-DF2's tests of this slab with Cl, CO and an adatom, a finer k-mesh than the energies' moved an energy of adsorption by up to 0.02 eV (1.2%), a wider cell (where the site was the same) by 0.01 eV (0.7%), and more held layers by 0.02 eV (0.9%), where the percentages are of those energies' mean size. r²SCAN+rVV10 makes the clean slab a stronger magnet than rev-vdW-DF2 does (1.80 μB an atom against 1.67), and can stand apart on it: counted from CH₄ and H₂, it puts a C atom 0.67 eV higher, against at most 0.13 on the pure metals without spin.", "method": "Plane-wave PAW DFT in our DFT code. rev-vdW-DF2 made the structures and vibrations, from starts that learned potentials proposed, and r²SCAN+rVV10, optB88-vdW and RPBE are single points on those structures. optB88-vdW is close kin to rev-vdW-DF2, so their agreement shows little. RPBE has no dispersion, so it binds large fragments too weakly, to the slab and to each other. A star marks what is adsorbed. Energies are electronic, with no zero-point energy unless they say so. PET-MAD ran with D3 dispersion. The slab is Co100, with its lowest 50 atoms held, in a cell of 1.33 nm² by 27.5 Å, with a dipole correction. Its k-mesh is 2×2 shifted for structures and 2×2 shifted for energies, which are extrapolated from a Gaussian smearing of 0.2 eV. Each energy had a search for lower electronic states. rev-vdW-DF2's also tested for a magnet, and the other methods have spin only where it found one. Each layer is the lowest that was found with every copy whole and touching the slab, and with no atom of the slab over about 1.8 Å from its site. It has to repeat with the cell, so an order that doesn't fit is missed. Copies may not come within bonding distance, of about 1.25 single bonds, except by metal, Si or B atoms, or as bare P. Nothing here tests a layer against breaking up, or against a compound of the film. The cell holds only a few copies, and some counts can't pack evenly in it. So where the binding jumps, and by how much, depends on the cell as well as on the ligand. ", "known_errors": ["Against 9 binding energies of H, O and small molecules on Ru, Rh and Ir, derived from measurements, the mean absolute error was 0.33 eV (29% of the mean size) in rev-vdW-DF2, 0.49 (43%) in r²SCAN+rVV10, 0.33 (29%) in optB88-vdW and 0.29 (25%) in RPBE. In rev-vdW-DF2, all of them were too strong. RPBE's error is mostly that of NH₃ and two alkanes, which it binds too weakly or not at all. In rev-vdW-DF2, 7 differences between them of over 0.2 eV (0.61 on average) were 25% off, and 100% had the right sign. So rev-vdW-DF2 missed our pass mark (0.2 eV and 25%, with differences under 50% off and 85% right in sign). Trends between faces are barely tested. No measured case had a halogen, a precursor or a large ligand, or was on Mo or a compound.", "Against the 7 densest layers seen in vacuum on Ru and Rh, the mean absolute error was 0.10 of a layer (17% of the mean size) in rev-vdW-DF2, 0.14 (23%) in r²SCAN+rVV10, 0.10 (17%) in optB88-vdW and 0.08 (14%) in RPBE. Ours end where one more molecule binds by under 30 kT, partly at assumed temperatures, and Cl's and Br's were 56% and 31% too dense in rev-vdW-DF2, though slow sticking may limit the measured ones. Against 2 measured falls of binding with coverage on Ru, the mean absolute error was 0.18 eV (41% of the mean size) in rev-vdW-DF2, 0.15 (34%) in r²SCAN+rVV10, 0.18 (40%) in optB88-vdW and 0.07 (16%) in RPBE. So rev-vdW-DF2 met our pass mark (20% in the layers, and 0.2 eV and 50% in the falls). No measured case was of a large ligand, or on Mo or a compound.", "For 42 random fragments and faces, a search twice as long from another seed differed by 0.010 eV a copy on average over 216 counts (4% of their mean change with coverage), and 0.24 at worst, where no atom of the slab had moved by over 0.8 Å. Where one had, it was 0.037 eV a copy on average over 69 counts (11% of their mean change with coverage), and 0.23 at worst.", "In 54 random cases with no spin in the narrower cells, VASP's r²SCAN+rVV10 gave the changes in a copy's mean energy with coverage within 0.011 eV of this program's on average (2.4% of their mean size), and 0.05 eV at worst."], "search": "At each count the learned potential PET-MAD began 48 to 96 relaxations, of ordered and random arrangements and of changes to the lowest. Another learned potential also ranked the lowest, with short anneals. DFT relaxed up to 5 of each count, and a lower one may exist.", "reaction": "iPr-dad(g) → iPr-dad*", "how_to_read": "A further copy's energy is the mean for those added since the row before. Structures have z from the clean slab's highest atom, and leave out H. Distances between copies leave out H.", "clean_face_in_rev-vdW-DF2": {"sides_Å": [[12.39, 0.0], [-6.2, 10.73]], "repeats_of_its_smallest_cell": 25, "work_function_eV": 5.22, "highest_atoms_Å": "Co 0.00 1.43 -1.94; Co -1.24 3.58 -1.94; Co -2.48 5.72 -1.94; Co -3.72 7.87 -1.94; Co -4.96 10.02 -1.94; Co 2.48 1.43 -1.94; Co 1.24 3.58 -1.94; Co 0.00 5.72 -1.94; Co -1.24 7.87 -1.94; Co -2.48 10.02 -1.94; Co 4.95 1.43 -1.94; Co 3.72 3.58 -1.94; Co 2.48 5.72 -1.94; Co 1.24 7.87 -1.94; Co 0.00 10.02 -1.94; Co 7.43 1.43 -1.94; Co 6.19 3.58 -1.94; Co 4.95 5.72 -1.94; Co 3.72 7.87 -1.94; Co 2.48 10.02 -1.94; Co 9.91 1.43 -1.94; Co 8.67 3.58 -1.94; Co 7.43 5.72 -1.94; Co 6.19 7.87 -1.94; Co 4.95 10.02 -1.94; Co 1.24 0.72 0.00; Co 0.00 2.86 0.00; Co -1.24 5.01 0.00; Co -2.48 7.16 0.00; Co -3.72 9.30 0.00; Co 3.71 0.72 0.00; Co 2.48 2.86 0.00; Co 1.24 5.01 0.00; Co 0.00 7.16 0.00; Co -1.24 9.30 0.00; Co 6.19 0.72 0.00; Co 4.95 2.86 0.00; Co 3.71 5.01 0.00; Co 2.48 7.16 0.00; Co 1.24 9.30 0.00; Co 8.67 0.72 0.00; Co 7.43 2.86 0.00; Co 6.19 5.01 0.00; Co 4.95 7.16 0.00; Co 3.71 9.30 0.00; Co 11.15 0.72 0.00; Co 9.91 2.86 0.00; Co 8.67 5.01 0.00; Co 7.43 7.16 0.00; Co 6.19 9.30 0.00"}, "layers": [{"copies": 1, "per_nm²": 0.8, "each_further_copy_eV": {"rev-vdW-DF2": -2.62, "r²SCAN+rVV10": -2.89, "optB88-vdW": -2.59, "RPBE": 0.0, "range": "2.89 eV, 143% of their mean size (0.30 eV without RPBE)", "signs": "too near zero to tell"}, "in_rev-vdW-DF2": {"copies_by_their_bonds": {"C to 1 Co (×2); N to 2 Co (×2)": 1}, "bonds_to_the_slab_Å": {"C–Co": "2.04", "N–Co": "1.94 to 2.06"}, "mean_bader_charge_e": -0.8, "work_function_eV": 4.15, "moment_of_the_cell_μB": {"clean": 165.6, "with_it": 163.9}, "largest_move_of_a_slab_atom_Å": 0.18, "structure_Å": "C 3.78 -0.12 3.46; C 2.44 -0.15 2.72; C 1.25 -0.02 3.68; N 2.33 0.88 1.64; C 2.76 2.18 1.91; C 2.02 3.45 1.91; N 0.68 3.73 1.63; C -0.16 4.33 2.72; C -0.67 3.23 3.65; C 0.52 5.46 3.47"}}, {"copies": 2, "per_nm²": 1.5, "each_further_copy_eV": {"rev-vdW-DF2": -2.46, "r²SCAN+rVV10": -2.77, "optB88-vdW": -2.48, "RPBE": 0.58, "range": "3.35 eV, 162% of their mean size (0.31 eV without RPBE)", "signs": "differ, but only by RPBE's"}, "mean_of_all_copies_eV": {"rev-vdW-DF2": -2.54, "r²SCAN+rVV10": -2.83, "optB88-vdW": -2.54, "RPBE": 0.29}, "in_rev-vdW-DF2": {"copies_by_their_bonds": {"C to 1 Co (×2); N to 2 Co (×2)": 2}, "bonds_to_the_slab_Å": {"C–Co": "1.99 to 2.04", "N–Co": "1.94 to 2.17"}, "to_the_nearest_other_copy_Å": "3.63", "mean_bader_charge_e": -0.94, "work_function_eV": 3.59, "moment_of_the_cell_μB": {"clean": 165.6, "with_it": 162.31}, "largest_move_of_a_slab_atom_Å": 0.19, "structure_Å": "C 8.28 4.97 3.00; C 6.82 5.40 3.03; C 5.95 4.24 3.51; N 6.38 5.97 1.73; C 5.01 6.35 1.67; C 4.65 7.76 1.76; N 3.29 8.16 1.63; C 2.60 8.69 2.84; C 3.35 9.82 3.53; C 2.30 7.53 3.79; C 5.00 -2.25 3.48; C 3.66 -2.24 2.76; C 2.49 -2.07 3.72; N 3.57 -1.24 1.65; C 3.99 0.07 1.92; C 3.26 1.34 1.91; N 1.91 1.62 1.63; C 1.08 2.22 2.72; C 0.60 1.13 3.68; C 1.76 3.37 3.45"}}, {"copies": 3, "per_nm²": 2.3, "each_further_copy_eV": {"rev-vdW-DF2": -0.79, "r²SCAN+rVV10": -1.18, "optB88-vdW": -0.87, "RPBE": 3.39, "range": "4.57 eV, 293% of their mean size (0.39 eV without RPBE)", "signs": "differ, but only by RPBE's"}, "mean_of_all_copies_eV": {"rev-vdW-DF2": -1.96, "r²SCAN+rVV10": -2.28, "optB88-vdW": -1.98, "RPBE": 1.33}, "in_rev-vdW-DF2": {"copies_by_their_bonds": {"C to 1 Co (×2); N to 2 Co (×2)": 3}, "bonds_to_the_slab_Å": {"C–Co": "1.96 to 2.03", "N–Co": "1.94 to 2.12"}, "to_the_nearest_other_copy_Å": "3.19 to 3.38", "mean_bader_charge_e": -0.98, "work_function_eV": 3.24, "moment_of_the_cell_μB": {"clean": 165.6, "with_it": 162.03}, "largest_move_of_a_slab_atom_Å": 0.2, "structure_Å": "C -1.65 4.86 4.08; C -2.49 4.37 2.90; C -3.92 4.27 3.41; N -2.35 5.21 1.69; C -2.86 6.51 1.81; C -2.10 7.76 1.79; N -0.72 7.93 1.66; C 0.07 8.28 2.88; C 1.06 7.15 3.18; C -0.77 8.56 4.12; C 4.53 11.81 3.65; C 3.72 10.82 2.83; C 3.26 9.68 3.73; N 4.44 10.26 1.65; C 5.81 9.98 1.83; C 6.48 8.68 1.82; N 5.94 7.40 1.70; C 5.84 6.55 2.93; C 4.38 6.29 3.27; C 6.54 7.15 4.15; C 1.14 3.59 3.03; C 2.15 2.48 3.02; C 1.95 1.49 4.18; N 2.25 1.83 1.69; C 3.05 0.66 1.72; C 4.51 0.64 1.78; N 5.38 1.73 1.65; C 6.20 2.11 2.82; C 6.67 0.96 3.69; C 5.48 3.13 3.70"}}, {"copies": 4, "per_nm²": 3.0, "each_further_copy_eV": {"rev-vdW-DF2": 3.66, "r²SCAN+rVV10": 3.08, "optB88-vdW": 3.42, "RPBE": 6.88, "range": "3.80 eV, 89% of their mean size (0.58 eV without RPBE)", "signs": "agree"}, "mean_of_all_copies_eV": {"rev-vdW-DF2": -0.55, "r²SCAN+rVV10": -0.94, "optB88-vdW": -0.63, "RPBE": 2.71}, "in_rev-vdW-DF2": {"copies_by_their_bonds": {"C to 1 Co; C to 2 Co; N to 1 Co; N to 2 Co": 1, "C to 1 Co; C to 2 Co; N to 2 Co (×2)": 1, "N to 1 Co": 1, "C to 1 Co (×2); N to 2 Co (×2)": 1}, "bonds_to_the_slab_Å": {"C–Co": "1.98 to 2.32", "N–Co": "1.95 to 2.27"}, "to_the_nearest_other_copy_Å": "2.90 to 3.07", "mean_bader_charge_e": -0.82, "work_function_eV": 3.05, "moment_of_the_cell_μB": {"clean": 165.6, "with_it": 162.61}, "largest_move_of_a_slab_atom_Å": 0.61, "structure_Å": "C -2.02 8.16 4.18; C -1.19 8.40 2.92; C -0.39 9.68 3.09; N -2.00 8.45 1.68; C -3.13 9.27 1.84; C -4.44 8.68 1.91; N -5.53 9.38 2.43; C -5.87 9.27 3.88; C -5.45 8.00 4.64; C -5.39 10.39 4.82; C 1.24 2.50 3.03; C 2.37 1.50 2.93; C 3.25 1.62 4.17; N 3.11 1.73 1.65; C 4.37 2.36 1.78; C 4.26 3.78 1.56; N 5.15 4.81 1.76; C 4.62 5.67 2.84; C 4.87 5.09 4.25; C 5.04 7.08 2.61; C 7.34 2.91 6.94; C 6.17 2.20 6.23; C 5.86 0.85 6.88; N 6.36 2.02 4.79; C 7.45 1.49 4.36; C 7.59 1.23 2.94; N 8.50 0.57 2.28; C 9.61 -0.10 3.00; C 10.77 0.90 3.08; C 9.30 -0.74 4.37; C -2.45 3.86 4.13; C -3.48 3.99 3.00; C -4.42 5.10 3.39; N -2.85 4.21 1.68; C -1.91 5.26 1.66; C -0.49 4.90 1.67; N 0.50 5.90 1.73; C 1.26 5.95 3.01; C 0.46 5.62 4.27; C 1.94 7.29 3.19"}}], "denser_layers": "The search stopped once further copies bound over 3.5 eV more weakly than a lone one on PET-MAD. Beyond 3 in the cell further copies are unbound against iPr-dad(g) in every method, so those rows are forced packings. A real layer may saturate well before that.", "whether_the_methods_agree_on_further_copies": {"margin_eV": 0.05, "on_each_member's_sign": {"agree": 1, "disagree": 2, "too_close_to_tell": 1}, "on_each_pair's_order": {"agree": 6, "disagree": 0}}, "doubts": ["Some of these results are doubtful; see the notes after them."], "notes_on_the_results": {"doubts": ["The layer of 1 changes the cell's moment by -1.7 μB in rev-vdW-DF2, but by +0.8 in r²SCAN+rVV10, so their magnetic states may differ.", "The layer of 2 changes the cell's moment by -3.3 μB in rev-vdW-DF2, but by +1.7 in r²SCAN+rVV10, so their magnetic states may differ.", "The layer of 3 changes the cell's moment by -3.6 μB in rev-vdW-DF2, but by +1.8 in r²SCAN+rVV10, so their magnetic states may differ.", "The layer of 4 changes the cell's moment by -3.0 μB in rev-vdW-DF2, but by +2.3 in r²SCAN+rVV10, so their magnetic states may differ."]}, "run_times": ["a search for a fragment's layers with the learned potential PET-MAD (230 atoms): 3,865 s on 16 vCPUs (AMD EPYC).", "anneals by molecular dynamics, and relaxations with a learned potential, and not DFT, 4 runs (126 to 204 atoms): 90 to 123 s each on one shared H100.", "relaxations with a learned potential, and not DFT, 4 runs (126 to 204 atoms): 2 to 4 s each on one shared H100.", "rev-vdW-DF2 relaxation of a slab in our DFT code, 19 runs (100 to 204 atoms): 225 to 4,312 s each on 16 vCPUs (AMD EPYC, Intel Xeon).", "rev-vdW-DF2 single point on a slab in our DFT code, with a search for lower electronic states, 6 runs (100 to 204 atoms): 280 to 1,594 s each on 16 vCPUs (AMD EPYC, Intel Xeon).", "r²SCAN+rVV10 single point on a slab in our DFT code, with a search for lower electronic states, 5 runs (100 to 204 atoms): 720 to 1,503 s each on 16 vCPUs (AMD EPYC, Intel Xeon).", "optB88-vdW single point on a slab in our DFT code, with a search for lower electronic states, 5 runs (100 to 204 atoms): 472 to 1,551 s each on 16 vCPUs (AMD EPYC, Intel Xeon).", "RPBE single point on a slab in our DFT code, with a search for lower electronic states, 5 runs (100 to 204 atoms): 252 to 632 s each on 16 vCPUs (AMD EPYC, Intel Xeon)."]}